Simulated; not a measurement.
{"property": "core-level binding energies and their shifts (XPS)", "surface": "bare InP(110)", "species": "SiH2Cl2 (dichlorosilane), after a reaction on the surface. It is split into ClH2Si (bonded to the surface's P) and Cl (bonded to the surface's In). Within the adsorbate 1 Si–Cl bond opened.", "structure_from": "r²SCAN+rVV10 in our DFT code relaxed it, after a search with a learned potential. That search was for the whole adsorbate and met this product on the way, so other products may lie lower, and the barrier to it wasn't calculated. In that functional it lies at -1.34 eV from the clean slab and the free adsorbate.", "series": ["Core levels of the products of the adsorption of the chlorosilanes on bare InP(110), changing the number of Cl", "Core levels of the products of the adsorption of the disubstituted silanes, SiH2X2, on bare InP(110), changing the group X", "Core levels of the products of the adsorption of SiH2Cl2 on the bare (110) faces of zinc-blende semiconductors, changing the compound"], "slab": "The slab was cut from the bulk crystal, with 5 atomic layers and a bare, relaxed back. The lowest 2 are held. Here its cell has 30 In, 30 P, Si, 2 H and 2 Cl in all, on 1.47 nm², which makes 0.68 of the added species per nm².", "definition": "A binding energy is the energy that takes one electron out of that atom's core shell, with the other electrons relaxed and the nuclei held, as in the main line of an X-ray photoelectron spectrum (XPS). It counts from the clean face's vacuum level, with the substrate's own lines held where they are on the clean face, as spectra are aligned in practice. A measured spectrum counts from the sample's Fermi level, and so lies several eV lower, so it's the distances between the lines here, the substrate's included, that compare with one. A shift is this line less the other, so that a positive one is a higher binding energy. Its initial-state part is the change in the depth of the shell's Kohn–Sham level without a hole, and its final-state part is the rest, which is negative where the hole is better screened. Satellites, multiplets and vibrations are left out.", "method": "Plane-wave PAW DFT in VASP 6.6.1, in r²SCAN, HSE06 and PBEsol, all on that one structure, with a cutoff of 450 eV, real-space projectors, Gaussian smearing of 0.05 eV, a shifted 2×2 mesh, and the Coulomb kernel cut off across the vacuum. The PAW files are In_d, P_GW, Si_GW, H and Cl_GW. Each energy is the difference of two self-consistent total energies, with and without the hole (ΔSCF). The hole is spherical and has no spin, and the rest of the core is frozen. The runs have no spin. The electron leaves the slab. Our own classical correction turns the thin slab, with a hole in every cell, into a thick solid with one hole. It treats the hole as a charge in a layered dielectric (after Komsa and Pasquarello, Phys. Rev. Lett. 110, 095505, 2013), whose permittivity is the slab's own answer to a field in r²SCAN. With a hole the bands' fillings are held, with few or no empty bands, so VASP's warnings of too few bands and of their order are expected. The energy is minimised until a step gains under 3 meV, or for at most 16 steps (twice, if those still gain over 30), in PBEsol from the ground state's orbitals, and then in each other functional from the last one's. That aims at the state which grows out of the ground state, though where the hole pulls an empty level down, electrons can drift into it. HSE06 took one point of that mesh, plus r²SCAN's change from there to the whole mesh. Charges are Bader's, from critic2, and count the hole's own. They're only a rough guide to a shift, since a hole makes its atom's basin swell, and the border between two atoms of one element moves easily. So a species' gain of Bader electrons overstates what the hole draws from the slab, most of all where its atom is bonded to the surface. A bond here is a distance within about 0.4 Å of the sum of two covalent radii. For H that is 0.3 Å, so a line's fragment may be named without an H that bridges to the surface.", "scale": "The calculation gives only differences, so each functional is made to match one measured line of each element, which no shift depends on: Si 2p3/2 at 107.1 eV in SiH4 gas (our estimate from the 107.3 eV that Ozaki et al., 2016 give for Si 2p, which we take for the doublet's centre); Cl 2p3/2 at 207.39 eV in HCl gas (as given by Beach, 1985); In 3d5/2 at 443.9 eV from the Fermi level in indium (as given by the X-Ray Data Booklet), with HSE06 made to match r²SCAN on InMe3 gas instead; P 2p3/2 at 137.04 eV in PH3 gas (our estimate from the 136.87 eV of Perry et al., 1974, on a later calibration). ", "known_errors": "Our lab check was on bare and ended faces of Si, Ge, diamond and SiC, small organic molecules on Si and Ge, and bare III–V faces. r²SCAN missed 31 measured shifts between two lines of one element in one sample by 0.12 eV on average, or 25% of their mean size (HSE06 by 0.12 eV and PBEsol by 0.14 eV), and by 0.6 at most, and had the right sign in 24 of the 25 of 0.2 eV or more. It missed 6 distances between lines of unlike elements by 0.17 eV on average, or 0.06% (HSE06 by 0.16 eV and PBEsol by 0.24 eV), and by 0.3 at most. In a change of those from one species or surface to another it missed by 0.23 eV, or 25% of the changes' mean size. That met our own marks. It had no case like this one, with such a species on this sort of substrate, so these values' errors may be larger. The scale of In is set in a metallic crystal, and carries over to other materials less well. On such scales r²SCAN's binding energies of gases were off from measurements by -0.1 to +0.1 eV for Sn, -1.2 to -0.3 eV for Ti, -1.1 to -0.3 eV for Cr, +0.3 to +0.4 eV for Fe and +0.2 to +0.9 eV for Co (at most 0.3%), and no other element was tested. A distance between such a line and another element's has that error too, and shifts between like compounds should be surer. On the molecules by which we chose the PAW files, r²SCAN's shifts differed on average from those of all-electron PySCF, whose whole core relaxes, by 0.18 eV for Si (7%; 6 molecules; 0.11 eV in the final-state part alone), 0.09 eV for Cl (3%; 7 molecules; 0.03 eV in the final-state part alone), 0.04 eV for In (2%; 3 molecules; 0.08 eV in the final-state part alone) and 0.25 eV for P (7%; 6 molecules; 0.10 eV in the final-state part alone). In tests on a few insulators and semiconductors, a line moved by 0.03 eV on average and 0.16 at most with the holes twice as far apart, at the same coverage (21 holes, in PBEsol); by 0.03 eV on average and 0.10 at most with a thicker slab (9 holes, in PBEsol); by 0.01 eV on average and 0.08 at most with a finer k-mesh (15 holes, in PBEsol); by 0.03 eV on average and 0.13 at most with a cutoff of 600 eV and exact projectors (9 holes, in r²SCAN). Between our thin slabs of one compound, the distance of the substrate's own lines from each other varies by up to about 0.4 eV (0.7 in SrTiO₃). No shift of a surface species from a free molecule was checked against measurements, and such a one also has the error of the face's vacuum level. The lines are for this coverage, and include the field of the species in the other cells. In three PBEsol tests outside metals, a quarter of the coverage moved a line by 0.14 to 0.37 eV, or 14 to 27% of the species' change to the vacuum level. A line also depends on its structure: bonds 0.02 Å shorter moved one molecule's Hf 4f by 0.22 eV.", "substrate": {"about": "Its own lines are of a hole on one atom near the clean slab's middle, which is only 4 Å under its outermost atoms, moved by their initial-state shifts to the mean of that element's atoms there.", "binding_energy_eV": {"In 3d5/2": {"r²SCAN": 449.21, "HSE06": 449.18, "PBEsol": 449.12}, "P 2p3/2": {"r²SCAN": 133.32, "HSE06": 133.34, "PBEsol": 133.51}}, "electronic_permittivity_in_the_slab's_middle_in_r²SCAN": 9.9, "change_of_the_vacuum_level_from_the_clean_face's_in_r²SCAN_eV": 0.24}, "lines": [{"line": "Si 2p3/2", "atom": "Si1", "which_is": "Si in ClH2Si, bonded to 2 H and Cl, and to P of the surface", "atoms_like_it_with_itself": 1, "bond_lengths_ang": {"H": [1.48, 1.49], "Cl": [2.09], "surface P": [2.22]}, "height_over_the_clean_face's_outermost_heavy_atom_ang": 1.3, "binding_energy_eV": {"r²SCAN": 106.52, "HSE06": 106.55, "PBEsol": 106.36}, "shifts": [{"from": "free SiH2Cl2's Si bonded to 2 H and 2 Cl", "eV": {"r²SCAN": -2.32, "HSE06": -2.33, "PBEsol": -2.38}, "initial-state_part_in_r²SCAN_eV": -0.06, "final-state_part_in_r²SCAN_eV": -2.26}], "in_r²SCAN": {"bader_charge_without_and_with_the_hole_e": [2.52, 1.28], "species'_gain_of_bader_electrons_with_the_hole": 1.1, "correction_for_the_hole's_images_already_included_eV": 2.18}}, {"line": "Cl 2p3/2", "atom": "Cl2", "which_is": "Cl, bonded to In of the surface", "atoms_like_it_with_itself": 1, "bond_lengths_ang": {"surface In": [2.38]}, "height_over_the_clean_face's_outermost_heavy_atom_ang": 1.7, "binding_energy_eV": {"r²SCAN": 202.58, "HSE06": 202.52, "PBEsol": 202.62}, "shifts": [{"from": "free SiH2Cl2's Cl bonded to Si", "eV": {"r²SCAN": -3.87, "HSE06": -3.91, "PBEsol": -3.84}, "initial-state_part_in_r²SCAN_eV": -1.61, "final-state_part_in_r²SCAN_eV": -2.26}], "in_r²SCAN": {"bader_charge_without_and_with_the_hole_e": [-0.63, 0.06], "species'_gain_of_bader_electrons_with_the_hole": 0.27, "correction_for_the_hole's_images_already_included_eV": 2.23}}, {"line": "Cl 2p3/2", "atom": "Cl3", "which_is": "Cl in ClH2Si, bonded to Si", "atoms_like_it_with_itself": 1, "bond_lengths_ang": {"Si": [2.09]}, "height_over_the_clean_face's_outermost_heavy_atom_ang": 1.5, "binding_energy_eV": {"r²SCAN": 204.91, "HSE06": 204.86, "PBEsol": 204.81}, "shifts": [{"from": "free SiH2Cl2's Cl bonded to Si", "eV": {"r²SCAN": -1.54, "HSE06": -1.58, "PBEsol": -1.64}, "initial-state_part_in_r²SCAN_eV": 0.54, "final-state_part_in_r²SCAN_eV": -2.08}], "in_r²SCAN": {"bader_charge_without_and_with_the_hole_e": [-0.76, -0.03], "species'_gain_of_bader_electrons_with_the_hole": 0.33, "correction_for_the_hole's_images_already_included_eV": 2.21}}, {"line": "In 3d5/2", "atom": "In4", "which_is": "surface In bonded to 3 P, and to Cl of the species", "atoms_like_it_with_itself": 1, "bond_lengths_ang": {"P": [2.52, 2.55, 2.66], "species Cl": [2.38]}, "height_over_the_clean_face's_outermost_heavy_atom_ang": -0.2, "binding_energy_eV": {"r²SCAN": 449.3, "HSE06": 449.27, "PBEsol": 449.2}, "shifts": [{"from": "the substrate's own line", "eV": {"r²SCAN": 0.08, "HSE06": 0.09, "PBEsol": 0.08}, "initial-state_part_in_r²SCAN_eV": -0.23, "final-state_part_in_r²SCAN_eV": 0.31}], "in_r²SCAN": {"bader_charge_without_and_with_the_hole_e": [1.1, 1.29], "correction_for_the_hole's_images_already_included_eV": 2.04}}, {"line": "P 2p3/2", "atom": "P5", "which_is": "surface P bonded to 3 In, and to Si of the species", "atoms_like_it_with_itself": 1, "bond_lengths_ang": {"In": [2.56, 2.59, 2.66], "species Si": [2.22]}, "height_over_the_clean_face's_outermost_heavy_atom_ang": -0.4, "binding_energy_eV": {"r²SCAN": 133.95, "HSE06": 133.97, "PBEsol": 134.06}, "shifts": [{"from": "the substrate's own line", "eV": {"r²SCAN": 0.63, "HSE06": 0.63, "PBEsol": 0.55}, "initial-state_part_in_r²SCAN_eV": 0.27, "final-state_part_in_r²SCAN_eV": 0.36}], "in_r²SCAN": {"bader_charge_without_and_with_the_hole_e": [-1.21, -1.13], "correction_for_the_hole's_images_already_included_eV": 2.03}}], "agreement_of_the_functionals": {"shifts_whose_sign_they_agree_on": 4, "shifts_whose_sign_they_disagree_on": 0, "other_shifts_within_0.1_eV_of_zero_in_one_or_more": 1, "their_mean_span": "0.06 eV, or 4% of the shifts' mean size"}, "clean_face's_top_atoms'_binding_energies_in_r²SCAN_eV": ["P bonded to 3 In, 0.0 Å deep: 133.15", "In bonded to 3 P, 0.7 Å deep: 449.51"], "structure": {"about": "In Å, with z along the outward normal. The atoms with lines are numbered, and the rest of the species and the slab's nearest atoms follow.", "cell_ang": [[12.486, 0.0, 0.0], [0.0, 11.772, 0.0], [0.0, 0.0, 22.0]], "atoms": ["Si1 0.00 0.00 0.00", "Cl2 -2.11 -4.17 0.43", "Cl3 -1.77 1.08 0.26", "In4 -2.51 -2.86 -1.50", "P5 -0.24 -1.48 -1.63", "H 0.28 -0.61 1.31", "H 1.04 1.01 -0.33", "P -4.41 -1.22 -1.23", "P -2.29 -4.38 -3.54", "In 2.05 -2.59 -1.95", "In -0.22 0.08 -3.69", "In 1.88 3.36 -1.92", "In -2.25 3.29 -1.81", "P 1.89 1.48 -3.60"]}, "run_times": ["the ground state of a slab in VASP, in PBEsol and then r²SCAN, with its answer to a field (65 atoms): 1,413 s on 16 vCPUs (AMD EPYC).", "the ground state of a slab in VASP, in PBEsol and then r²SCAN and then HSE06 (65 atoms): 2,128 s on 16 vCPUs (AMD EPYC).", "a core hole of a slab in VASP, in PBEsol and then r²SCAN, 5 runs (65 atoms): 377 to 659 s each on 16 vCPUs (AMD EPYC).", "a core hole of a slab in VASP, in PBEsol and then r²SCAN and then HSE06, 5 runs (65 atoms): 664 to 1,398 s each on 16 vCPUs (AMD EPYC)."]}